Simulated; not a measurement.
{"formula": "Y2I3", "space_group": "C2/m", "property": "Bader charges", "method": {"name": "r²SCAN+rVV10, with Bader's analysis of the density", "program": "our DFT code", "known_error": "In our tests on over 100 crystals, our DFT code's and VASP's mean charges of an element differed by 0.01 e in the median, and by about 0.3 e at most, in perchlorates, where our DFT code's match a calculation with all the electrons."}, "notes": ["Sites are numbered by element in the order of the structure's list, and are given only where an element's atoms differ by 0.05 e or more.", "A Bader charge is not an oxidation state: in a salt it's usually smaller, and in an alloy it also counts how the atoms share the space.", "Our own script averages the atoms' charges, and gives any maximum of the density on a bond between two like atoms of a non-metal or metalloid to those atoms.", "The values leave out spin–orbit coupling."], "caution": "The crystal's structure or ground state is in some doubt; see the notes after the results.", "structure": {"cell": {"a": 18.617, "b": 4.067, "c": 10.879, "beta": 109.92}, "sites": [["Y", "4i", 0.0805, 0, 0.4649], ["Y", "4i", 0.4212, 0, 0.252], ["I", "4i", 0.1438, 0, 0.964], ["I", "4i", 0.294, 0, 0.3678], ["I", "4i", 0.4179, 0, 0.7546]], "relaxed_in": "r²SCAN+rVV10", "starting_structure": "a calculated one from the Alexandria database"}, "values": {"mean_charges_e": {"Y": 1.09, "I": -0.72}, "charges_of_unlike_sites_e": {"Y1": 0.65, "Y2": 1.52}, "mean_basin_volumes_Å3": {"Y": 23.7, "I": 48.5}}, "ground_state": {"method": "r²SCAN+rVV10", "program": "our DFT code", "energy_above_hull_meV_per_atom": 27, "magnetic_order": "none"}, "notes_on_the_results": {"notes": ["The remaining notes are on the crystal's structure and ground state.", "At its size, the gap in r²SCAN+rVV10 is typically 20 to 40% too narrow, by our tests, and can be under half the real one."]}, "run_times": {"this_property": ["Our DFT code, r²SCAN+rVV10 single point with Bader charges (10 atoms, 108 k-points): 14 s on 16 vCPUs (AMD EPYC)."]}}